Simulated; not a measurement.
{"formula": "Na2AgPtO4", "space_group": "P2/m", "property": "electric field gradients and quadrupole couplings", "method": {"name": "r²SCAN", "program": "dft", "known_error": "In our tests on 74 crystals, none a known magnet or with a U, 83 quadrupole couplings lay typically 10% from the measured ones, but small ones can be far off, and in four salts with nearly degenerate d orbitals Fe's Mössbauer splittings were mostly 1.6 to 3 times too large."}, "notes": ["The gradients are for atoms at rest. Vzz is the tensor's principal value of largest size. A coupling is the size of eQVzz/h, for the isotope's tabulated quadrupole moment Q (Stone, IAEA, INDC(NDS)-0833, 2021). A site's number counts its element's sites in the structure's order.", "Spin–orbit coupling is left out, which can move the gradients at and beside Pt. In our tests it moved some heavy elements' by next to nothing, and Bi's in Bi₂Se₃ by over half.", "The gradients are those of the magnetic state, whose order, uneven filling of the orbitals or slight distortion can give a site a gradient or an asymmetry that the structure's symmetry forbids. Where it makes a site's atoms differ, the largest is given. An NQR line leaves out the hyperfine field of that order, which would split it.", "The remaining notes are on the crystal's structure and ground state.", "A non-collinear magnetic order, of which none was calculated, may be lower.", "r²SCAN can choose the wrong magnetic order, or give one to a crystal that really has none."], "caution": "The crystal's structure or ground state is in some doubt; see the notes after the results.", "values": {"sites": {"Na1": {"Vzz_1e21_V_per_m2": -1.21, "asymmetry": 0.23, "Vzz_axis": "at 33° to its shortest bond (to O)", "isotope": "23Na", "quadrupole_coupling_size_MHz": 3.03, "highest_NQR_line_MHz": 1.53}, "Na2": {"Vzz_1e21_V_per_m2": 1.9, "asymmetry": 0.1, "Vzz_axis": "at 87° to its shortest bond (to O)", "isotope": "23Na", "quadrupole_coupling_size_MHz": 4.77, "highest_NQR_line_MHz": 2.39}, "Ag": {"Vzz_1e21_V_per_m2": 9.26, "asymmetry": 0.1}, "Pt": {"Vzz_1e21_V_per_m2": null}, "O1": {"Vzz_1e21_V_per_m2": -14.0, "asymmetry": 0.43, "isotope": "17O", "quadrupole_coupling_size_MHz": 8.7, "highest_NQR_line_MHz": 2.52}, "O2": {"Vzz_1e21_V_per_m2": 8.35, "asymmetry": 0.32, "isotope": "17O", "quadrupole_coupling_size_MHz": 5.17, "highest_NQR_line_MHz": 1.52}}}, "structure": {"cell": {"a": 5.727, "b": 3.12, "c": 6.128, "beta": 117.35}, "sites": [["Na", "1a", 0, 0, 0], ["Na", "1h", 0.5, 0.5, 0.5], ["Ag", "1c", 0, 0, 0.5], ["Pt", "1e", 0.5, 0.5, 0], ["O", "2m", 0.459, 0, 0.1962], ["O", "2n", 0.1091, 0.5, 0.7748]], "relaxed_in": "r²SCAN", "starting_structure": "a calculated one from the Alexandria database"}, "ground_state": {"method": "r²SCAN", "program": "dft", "energy_above_hull_meV_per_atom": 30, "magnetic_order": "antiferromagnetic"}, "notes_on_the_results": {"notes": ["In 10²¹ V/m², Vzz comes out as −14.4 (asymmetry 0.28) at Pt. That isn't given as a value, since it's what is left of large parts that cancel, on which our codes have disagreed.", "The remaining notes are on the crystal's structure and ground state.", "In its magnetic order, a distortion shifts atoms by up to 0.05 Å, which is averaged out in the structure that is given.", "Without a U, the gap in r²SCAN of a compound with moments on an open d shell can be several times too narrow."]}, "run_times": {"this_property": ["r²SCAN single point with electric field gradients (32 atoms, 256 k-points, spin-polarised): 1.7 min on 16 vCPUs (Intel Xeon)."]}}